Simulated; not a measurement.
{"material": "amorphous SiO₂/largely crystalline HfO₂ with an oxide layer of 75% Ti and 25% In", "family": "dipole layers between amorphous silica and largely crystalline hafnia", "design": {"dopant": "In", "codopant": "Ti", "share": 75}, "added_cations_1e14_per_cm2": {"In": 1.81, "Ti": 5.44}, "method": "Learned potentials made this structure. NEP89 quenched the two films, and PET-MAD relaxed them, and then, with every mass set to 25 u, melted the middle of the stack at 5000 K, held it at 3200 K for 4.5 ps, cooled it to 1400 K in 9 ps and then to 100 K, and relaxed it. r²SCAN at 500 eV (PAW, Γ point, dipole correction) then relaxed it for up to 12 steps, towards 0.12 eV/Å. Atoms tagged 0 stayed where the potentials put them, and those tagged 2 moved as one body. The undoped stacks' and crystalline oxides' values were calculated beforehand in the DFT code, with the same PAW files. A threshold shift is the vacuum step of a blank, which is the same stack with a layer of HfO₂, less this stack's.", "check_against_measurements": "This method missed its check: for six elements, differences between mean shifts were 0.32 V off, where 0.25 was allowed and predicting no change gives 0.44. That supports a large change's direction, and not its size. The other quantities are unchecked. No measured shift was compared for In. Measured with Ti alone, in other stacks: about +0.25 V for 1 nm of its oxide (Maeng et al., Applied Physics Letters 96, 082905, 2010).", "limits": "There is no silicon channel, gate metal or fixed charge, and the layer was put at the interface by hand. The potentials have no explicit long-range electrostatics. PET-MAD's energies favour large dipoles more than r²SCAN's do, so it probably exaggerates differences between layers. The slab's free faces can set its gap. The melt's height is fixed by an assumed volume for each oxide, which the added thickness mostly repeats.", "note": "This is one small glass. Its step scatters from glass to glass by 0.6 to 1.2 V, depending on the layer, so only the mean of many is a prediction. A state's shares are as the DFT code divides it among the atoms, and another division would give other shares.", "zero_of_the_shifts": "The blank only adds HfO₂ to HfO₂, which should shift nothing, yet its vacuum step lies 0.26 ± 0.05 V from that of the stack with no layer, for an unknown cause. So the zero of these shifts is unsure by about that much, and those from the blank were mostly more negative than the measured ones. This layer's mean shift is negative from the blank and positive from the stack with no layer, so the calculation doesn't show which way it moves a threshold.", "threshold_shift_of_all_cells_V": {"mean": -0.133, "standard_error": 0.06, "cells": 127, "mean_from_the_stack_with_no_layer": 0.128}, "r2SCAN": {"vacuum_step_hafnia_less_silica_eV": -1.488, "slab_gap_eV": 3.156, "highest_filled_state_shares": {"O": 0.95, "Si": 0.02, "Hf": 0.01, "In": 0.01, "Ti": 0.01}, "lowest_empty_state_shares": {"O": 0.24, "Si": 0.0, "Hf": 0.02, "In": 0.17, "Ti": 0.56}, "threshold_shift_V": 0.07, "largest_force_left_eV_per_angstrom": 0.108, "dopants": {"In": {"effective_coordination_number": 4.72, "oxygen_bond_angstrom": 2.095, "share_of_its_oxygens_on_Si": 0.3, "share_of_its_oxygens_on_Hf": 0.5}, "Ti": {"effective_coordination_number": 4.22, "oxygen_bond_angstrom": 1.882, "share_of_its_oxygens_on_Si": 0.43, "share_of_its_oxygens_on_Hf": 0.33}}, "Si_O_Si_bridges": 42, "oxygens_on_one_Si": 12, "O_O_bonds": 0}, "structure_from_the_learned_potentials": {"cell_angstrom": [10.5, 10.5, 29.0], "elements": "O O O O O O Si O O O O O Si Si O O Si O O Si O O Si Si O O O Si O Si Si O O O O O Si O O O Si O O Si Si Si O Si Si Si Si Si O O Si Si O O O O O Si O O Si O O O O O O O Hf O Hf Hf O Hf Hf Hf O Hf O O O O O O O Hf Hf O Hf Hf O O O O Hf O O O Hf O O O O Hf O O O O O Hf O O O Hf Hf Hf O Hf O O O Hf Hf O O O O O O O O O O Hf Hf O O O Hf O O O In O O O O O Ti O O O O Ti Ti Ti O O Ti In O O Ti", "tags": "11011101000011110100001111110101011001101010001011111001111110011000000121112121222212212121211121221121211211122111211112222122112212222121112211111111111111111111111", "positions_angstrom": [[9.266, 3.616, 11.211], [3.954, 6.956, 13.898], [5.738, 10.232, 6.347], [4.612, 6.261, 11.409], [2.467, 1.143, 12.973], [5.611, 9.854, 10.207], [6.43, 6.566, 7.575], [2.278, 7.591, 11.802], [1.25, 0.537, 7.46], [0.655, 1.933, 5.34], [3.642, 8.702, 6.785], [6.142, 5.999, 9.097], [6.292, 2.7, 13.261], [4.582, 6.031, 9.808], [10.083, 1.23, 9.079], [9.264, 0.942, 11.753], [0.728, 7.141, 7.976], [1.863, 2.518, 9.685], [9.621, 7.134, 5.429], [8.644, 1.46, 8.314], [10.139, 5.967, 7.733], [3.02, 0.403, 5.667], [2.275, 3.945, 10.463], [8.32, 7.522, 12.445], [7.072, 8.051, 11.525], [6.811, 1.787, 14.529], [0.757, 4.556, 15.922], [2.132, 3.647, 15.952], [0.461, 9.756, 5.234], [5.978, 9.255, 11.699], [0.999, 1.764, 8.496], [3.416, 4.839, 9.617], [2.16, 6.698, 7.324], [1.017, 7.574, 9.521], [7.082, 2.384, 11.921], [4.944, 6.432, 6.861], [1.363, 0.512, 5.843], [7.894, 2.19, 9.551], [0.62, 9.624, 11.229], [7.773, 0.113, 8.088], [4.141, 10.468, 9.802], [8.379, 9.39, 5.918], [9.209, 6.333, 11.713], [7.14, 9.61, 6.975], [4.124, 10.233, 6.724], [3.674, 7.267, 7.496], [7.088, 4.613, 18.219], [10.28, 2.947, 6.324], [1.687, 8.571, 10.626], [10.093, 10.158, 12.364], [3.795, 7.345, 12.346], [8.451, 2.23, 11.101], [8.928, 8.636, 15.831], [0.056, 8.493, 7.38], [9.87, 8.713, 5.928], [3.564, 1.957, 12.136], [7.714, 7.058, 13.909], [2.835, 9.534, 10.007], [4.796, 2.042, 13.18], [9.976, 4.662, 13.49], [0.982, 4.812, 11.043], [9.252, 5.818, 6.377], [8.962, 2.128, 6.862], [4.515, 8.757, 12.164], [10.02, 4.884, 11.867], [9.746, 4.379, 5.733], [3.961, 7.389, 9.091], [6.796, 8.162, 7.638], [7.65, 5.815, 6.782], [4.055, 0.388, 8.218], [0.745, 3.134, 7.64], [3.07, 3.45, 11.787], [5.179, 6.642, 22.236], [8.652, 4.214, 20.015], [5.2, 0.33, 18.286], [8.73, 5.71, 18.423], [5.178, 2.758, 23.709], [6.942, 8.364, 19.636], [3.428, 4.054, 23.339], [1.476, 0.505, 18.16], [1.679, 2.759, 23.711], [6.93, 9.305, 23.336], [10.429, 0.276, 21.95], [6.928, 2.805, 21.754], [8.749, 6.967, 20.033], [5.181, 8.01, 23.707], [5.178, 10.451, 23.761], [10.228, 9.69, 18.098], [3.426, 2.804, 21.754], [1.62, 5.563, 18.448], [3.429, 9.305, 23.336], [8.712, 9.48, 20.048], [6.926, 4.054, 23.339], [10.386, 3.095, 19.7], [7.024, 9.841, 18.183], [1.752, 4.209, 19.933], [3.429, 0.277, 21.947], [4.948, 4.144, 19.373], [8.676, 6.641, 22.237], [10.432, 8.055, 21.75], [1.591, 1.656, 20.066], [8.642, 1.702, 20.152], [10.429, 9.302, 23.338], [4.111, 9.056, 17.587], [3.43, 5.527, 21.95], [1.636, 6.934, 20.095], [5.216, 1.672, 20.014], [1.678, 6.641, 22.234], [7.085, 7.152, 17.937], [1.862, 9.391, 19.393], [5.555, 3.96, 16.393], [8.679, 8.01, 23.708], [8.678, 10.451, 23.766], [6.866, 3.188, 19.68], [3.102, 4.157, 14.833], [5.355, 6.879, 19.94], [10.429, 2.802, 21.757], [8.672, 0.428, 18.613], [10.489, 8.343, 19.674], [3.352, 2.89, 19.552], [10.319, 1.724, 18.16], [5.18, 1.391, 22.236], [3.43, 8.054, 21.752], [1.678, 5.2, 23.762], [5.178, 5.201, 23.763], [5.409, 5.755, 18.026], [1.678, 1.391, 22.238], [8.68, 2.76, 23.712], [8.705, 5.952, 16.217], [3.361, 1.314, 18.207], [8.675, 5.2, 23.765], [6.927, 5.527, 21.949], [5.139, 6.647, 16.18], [6.932, 8.055, 21.751], [1.678, 8.009, 23.706], [6.931, 0.279, 21.949], [1.679, 10.45, 23.764], [3.544, 8.14, 19.519], [10.428, 4.055, 23.341], [3.443, 6.481, 18.298], [5.134, 9.42, 19.866], [0.092, 7.068, 18.031], [8.68, 1.392, 22.24], [10.426, 5.527, 21.951], [1.781, 2.077, 15.651], [5.531, 0.967, 16.358], [0.384, 8.424, 16.337], [9.196, 8.856, 12.722], [2.614, 3.883, 17.545], [1.511, 10.174, 16.305], [0.349, 10.48, 13.799], [4.013, 1.253, 10.763], [6.718, 2.632, 16.27], [7.102, 1.917, 18.076], [6.363, 10.236, 12.93], [2.271, 7.624, 15.965], [3.761, 9.941, 14.801], [1.912, 0.558, 14.607], [5.608, 0.015, 14.652], [3.923, 8.224, 15.826], [10.352, 4.536, 18.267], [6.28, 4.257, 13.6], [9.543, 4.566, 15.282], [4.804, 5.173, 14.64], [6.138, 8.947, 15.391], [8.483, 3.243, 15.884], [7.553, 7.597, 15.654]]}, "structure_after_r2SCAN": {"cell_angstrom": [10.5, 10.5, 29.0], "elements": "O O O O O O Si O O O O O Si Si O O Si O O Si O O Si Si O O O Si O Si Si O O O O O Si O O O Si O O Si Si Si O Si Si Si Si Si O O Si Si O O O O O Si O O Si O O O O O O O Hf O Hf Hf O Hf Hf Hf O Hf O O O O O O O Hf Hf O Hf Hf O O O O Hf O O O Hf O O O O Hf O O O O O Hf O O O Hf Hf Hf O Hf O O O Hf Hf O O O O O O O O O O Hf Hf O O O Hf O O O In O O O O O Ti O O O O Ti Ti Ti O O Ti In O O Ti", "tags": "11011101000011110100001111110101011001101010001011111001111110011000000121112121222212212121211121221121211211122111211112222122112212222121112211111111111111111111111", "positions_angstrom": [[9.38, 3.558, 11.148], [4.022, 6.904, 13.808], [5.738, 10.232, 6.347], [4.588, 6.165, 11.363], [2.571, 1.077, 12.827], [5.667, 9.782, 10.071], [6.43, 6.566, 7.575], [2.32, 7.622, 11.789], [1.25, 0.537, 7.46], [0.655, 1.933, 5.34], [3.642, 8.702, 6.785], [6.142, 5.999, 9.097], [6.403, 2.637, 13.136], [4.59, 5.999, 9.756], [10.084, 1.24, 9.09], [9.286, 0.914, 11.688], [0.728, 7.141, 7.976], [1.939, 2.464, 9.64], [9.621, 7.134, 5.429], [8.644, 1.46, 8.314], [10.139, 5.967, 7.733], [3.02, 0.403, 5.667], [2.36, 3.905, 10.368], [8.408, 7.462, 12.276], [7.174, 7.98, 11.334], [6.997, 1.683, 14.328], [0.989, 4.45, 15.711], [2.347, 3.524, 15.721], [0.461, 9.756, 5.234], [6.086, 9.18, 11.535], [0.999, 1.764, 8.496], [3.478, 4.788, 9.497], [2.16, 6.698, 7.324], [1.048, 7.567, 9.512], [7.12, 2.352, 11.766], [4.944, 6.432, 6.861], [1.363, 0.512, 5.843], [7.908, 2.266, 9.481], [0.661, 9.642, 11.138], [7.773, 0.113, 8.088], [4.203, 10.448, 9.768], [8.379, 9.39, 5.918], [9.306, 6.293, 11.534], [7.14, 9.61, 6.975], [4.124, 10.233, 6.724], [3.674, 7.267, 7.496], [7.308, 4.499, 17.956], [10.28, 2.947, 6.324], [1.734, 8.578, 10.588], [10.126, 10.133, 12.273], [3.844, 7.311, 12.266], [8.516, 2.21, 11.011], [9.05, 8.553, 15.608], [0.056, 8.493, 7.38], [9.87, 8.713, 5.928], [3.67, 1.946, 12.059], [7.798, 6.957, 13.715], [2.894, 9.536, 10.007], [4.893, 2.021, 13.118], [10.175, 4.686, 13.328], [1.075, 4.798, 10.889], [9.252, 5.818, 6.377], [8.962, 2.128, 6.862], [4.65, 8.664, 12.052], [10.132, 4.867, 11.711], [9.746, 4.379, 5.733], [3.961, 7.389, 9.091], [6.796, 8.162, 7.638], [7.65, 5.815, 6.782], [4.055, 0.388, 8.218], [0.745, 3.134, 7.64], [3.155, 3.429, 11.695], [5.408, 6.534, 21.947], [8.875, 4.104, 19.744], [5.384, 0.2, 18.033], [8.946, 5.592, 18.176], [5.407, 2.65, 23.42], [7.152, 8.264, 19.362], [3.657, 3.946, 23.05], [1.695, 0.395, 17.898], [1.908, 2.65, 23.423], [7.159, 9.197, 23.048], [10.658, 0.167, 21.662], [7.157, 2.696, 21.466], [8.964, 6.862, 19.768], [5.41, 7.902, 23.418], [5.407, 10.342, 23.472], [10.438, 9.576, 17.823], [3.656, 2.695, 21.465], [1.834, 5.466, 18.145], [3.658, 9.196, 23.048], [8.923, 9.378, 19.764], [7.155, 3.946, 23.05], [10.61, 2.981, 19.413], [7.216, 9.738, 17.912], [1.975, 4.103, 19.634], [3.658, 0.168, 21.658], [5.179, 4.029, 19.133], [8.906, 6.532, 21.948], [10.661, 7.947, 21.462], [1.811, 1.548, 19.781], [8.858, 1.588, 19.864], [10.658, 9.194, 23.049], [4.281, 8.951, 17.353], [3.659, 5.419, 21.661], [1.84, 6.821, 19.809], [5.45, 1.554, 19.73], [1.907, 6.532, 21.946], [7.295, 7.045, 17.671], [2.068, 9.285, 19.137], [5.703, 3.861, 16.203], [8.908, 7.901, 23.419], [8.907, 10.343, 23.477], [7.095, 3.065, 19.4], [3.288, 3.994, 14.555], [5.583, 6.766, 19.674], [10.659, 2.694, 21.468], [8.879, 0.31, 18.325], [10.702, 8.234, 19.397], [3.571, 2.795, 19.266], [10.538, 1.604, 17.886], [5.409, 1.283, 21.947], [3.659, 7.945, 21.463], [1.907, 5.092, 23.473], [5.407, 5.092, 23.475], [5.623, 5.633, 17.786], [1.908, 1.282, 21.95], [8.909, 2.652, 23.423], [8.923, 5.877, 15.986], [3.568, 1.206, 17.944], [8.904, 5.092, 23.476], [7.156, 5.418, 21.66], [5.346, 6.569, 15.958], [7.161, 7.947, 21.462], [1.907, 7.901, 23.417], [7.16, 0.17, 21.66], [1.909, 10.342, 23.475], [3.746, 8.027, 19.255], [10.657, 3.946, 23.052], [3.669, 6.356, 18.062], [5.339, 9.302, 19.612], [0.28, 6.954, 17.766], [8.91, 1.284, 21.951], [10.655, 5.418, 21.662], [1.97, 1.94, 15.521], [5.674, 0.89, 16.121], [0.515, 8.288, 16.064], [9.258, 8.802, 12.592], [2.879, 3.79, 17.282], [1.729, 9.982, 16.073], [0.407, 10.434, 13.694], [4.17, 1.248, 10.706], [6.904, 2.561, 16.042], [7.339, 1.812, 17.789], [6.486, 10.194, 12.724], [2.404, 7.427, 15.845], [3.894, 9.807, 14.593], [2.032, 0.438, 14.44], [5.733, -0.083, 14.45], [4.029, 8.101, 15.61], [10.565, 4.421, 17.999], [6.456, 4.19, 13.483], [9.752, 4.49, 15.098], [4.946, 5.098, 14.461], [6.292, 8.866, 15.172], [8.665, 3.174, 15.646], [7.677, 7.507, 15.466]]}, "run_times": ["melt and quench of 2 cells with the learned potential PET-MAD, 64 runs (167 atoms): 2,274 to 6,223 s each on 4 vCPUs (AMD EPYC, Intel Xeon).", "r²SCAN relaxation, 128 runs (167 atoms): 106 to 886 s each on 16 vCPUs (AMD EPYC, Intel Xeon).", "HSE06 single point, 4 runs (167 atoms): 436 to 831 s each on 16 vCPUs (AMD EPYC, Intel Xeon)."]}